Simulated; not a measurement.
{"formula": "CuTeF6", "space_group": "C2/c", "property": "band gap", "method": {"name": "HSE06, without phonons or spin–orbit coupling, but for the values that name the coupling", "program": "dft", "known_error": "In our tests on 44 magnetic insulators of 3d metals, HSE06 missed the measured gap, mostly an edge of absorption, by 0.7 eV on average, and was usually too wide."}, "notes": ["HSE06's band edges were sought on its k-mesh, at points where the ground state's bands lie at or near their edges, and where its own levels pointed to a narrower gap. So a place that symmetry doesn't fix is usually taken from those bands, and is only rough.", "Excitations within a partly filled d shell can absorb light far below this gap.", "That is with the moments along c, and is only an estimate, since a magnet's band edges may be other states in the two methods.", "Coordinates of k are in the reciprocal axes of the conventional cell.", "The remaining notes are on the crystal's structure and ground state.", "r²SCAN can choose the wrong magnetic order, or give one to a crystal that really has none."], "caution": "The crystal's structure or ground state is in some doubt; see the notes after the results.", "structure": {"cell": {"a": 5.2, "b": 8.773, "c": 9.82, "beta": 93.95}, "sites": [["Cu", "4e", 0, 0.3294, 0.25], ["Te", "4a", 0, 0, 0], ["F", "8f", 0.1331, 0.1719, 0.3738], ["F", "8f", 0.1632, 0.4822, 0.3705], ["F", "8f", 0.1691, 0.1544, 0.8802]], "relaxed_in": "r²SCAN", "starting_structure": "a calculated one from the Alexandria database"}, "values": {"band_gap_eV": 3.08, "gap_type": "indirect", "valence_top_at": "near k = (0.25, 1, 0.25)", "conduction_bottom_at": "zone-boundary point k = (0, 0, 0.5)", "least_direct_gap_eV": 3.18, "least_direct_gap_at": "near k = (0.5, 0, −0.5)", "band_gap_with_spin_orbit_eV": 3.07, "sizes_of_the_largest_moments_within_atomic_spheres_μB": {"Cu": 0.83}}, "ground_state": {"method": "r²SCAN", "program": "dft", "energy_above_hull_meV_per_atom": 123, "band_gap_eV": 0.67, "band_gap_with_spin_orbit_eV": 0.65, "magnetic_order": "antiferromagnetic"}, "notes_on_the_results": {"notes": ["The gap with spin–orbit coupling is HSE06's, less the 0.01 eV that the coupling takes from the gap in r²SCAN on this structure.", "The remaining notes are on the crystal's structure and ground state.", "The crystal's relaxation began in space group P-31c with 16 atoms in the primitive cell, and didn't keep that symmetry.", "Against the structure on which the magnetic orders were first compared, the lowest one's relaxation strains the crystal by up to 4.2% and shifts atoms by up to 0.11 Å."]}, "run_times": {"this_property": ["HSE06 single point with band energies, 2 runs (16 atoms, 32 k-points, spin-polarised): 48 s (bands at 1 k-point) and 59 s (bands at 5 k-points) on 16 vCPUs (AMD EPYC)."]}}